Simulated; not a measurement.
{"fragment": "CH3C(C)CH2", "formula": "C4H5", "face": "RuAl(110)", "about": "Part of a network of reactions for the thermal atomic layer deposition of RuAl on itself. The slab was cut from the crystal at rev-vdW-DF2's lattice (a = 2.993 Å), and is 6.3 Å thick, with its lowest 50% of atoms held and Al and Ru outermost. In rev-vdW-DF2 its surface energy is 42% above that of the lowest face that was tried, (100), at chemical potentials midway between those of the film's equilibria with its two neighbouring solids. In rev-vdW-DF2's tests of this slab with Cl, CO and an adatom, a finer k-mesh than the energies' moved an energy of adsorption by up to 0.007 eV (0.4%), a wider cell (where the site was the same) by 0.01 eV (0.6%), and more held layers by 0.05 eV (2.7%), where the percentages are of those energies' mean size. The clean slab has no moment in rev-vdW-DF2, but r²SCAN+rVV10 has a magnetic state that is 1 meV an atom lower, which isn't used.", "method": "Plane-wave PAW DFT. rev-vdW-DF2 made the structures and vibrations, from starts that learned potentials proposed, and r²SCAN+rVV10, optB88-vdW and RPBE are single points on those structures. optB88-vdW is close kin to rev-vdW-DF2, so their agreement shows little, and RPBE has no dispersion, so it binds large fragments too weakly. A star marks what is adsorbed. Each fragment is alone in its cell on a clean face, where a film that grows is crowded and rough. Energies are electronic, with no zero-point energy unless they say so. The slab is Al32Ru32, with its lowest 32 atoms held, in a cell of 1.01 nm² by 25 Å, with a dipole correction. Its k-mesh is 2×2 shifted for structures and 3×3 for energies, which are extrapolated from a Gaussian smearing of 0.2 eV. Each energy had a search for lower electronic states. rev-vdW-DF2's also tested for a magnet, and the other methods have spin only where it found one. Free molecules and solids were relaxed in rev-vdW-DF2 too, in cells and meshes of their own, and each method has one cutoff for them and the slab. Atoms count as bonded within 1.22 times the sum of their covalent radii plus 0.1 Å, and hollows of different stacking aren't told apart. Wavenumbers are with the slab held still, so by the reduced mass the stretch of a bond to one of its atoms is too low, by up to about half where that atom is much the lighter.", "search": "The learned potential PET-MAD relaxed 112 starts, which were made by docking it at random sites. It then tried 64 changes to the lowest. Another learned potential relaxed 144 more starts. DFT relaxed 5 of the proposed structures.", "known_errors": ["Against 9 binding energies of H, O and small molecules on Ru, Rh and Ir, derived from measurements, the mean absolute error was 0.33 eV (29% of the mean size) in rev-vdW-DF2, 0.49 (43%) in r²SCAN+rVV10, 0.33 (29%) in optB88-vdW and 0.29 (25%) in RPBE. In rev-vdW-DF2, all of them were too strong. RPBE's error is mostly that of NH₃ and two alkanes, which it binds too weakly or not at all. In rev-vdW-DF2, 7 differences between them of over 0.2 eV (0.61 on average) were 25% off, and 100% had the right sign. So rev-vdW-DF2 missed our pass mark (0.2 eV and 25%, with differences under 50% off and 85% right in sign). Trends between faces are barely tested. No measured case had a halogen, a precursor or a large ligand, or was on Mo or a compound.", "A random 75 early fragments were searched again, about three times as hard and from another seed. In rev-vdW-DF2 that found a state over 0.1 eV lower (3% of a mean formation energy) in 6 of them, by at most 0.8 eV. The larger ones among them had had about 50 to 65 starts on PET-MAD, where later ones have 112."], "formation_energy_eV": {"reaction": "4 CH4(g) → CH3C(C)CH2* + 5.5 H2(g)", "rev-vdW-DF2": 3.04, "r²SCAN+rVV10": 3.35, "optB88-vdW": 3.13, "RPBE": 4.32, "range": "1.28 eV, 37% of their mean size (0.31 eV without RPBE)", "signs": "agree"}, "in_rev-vdW-DF2": {"bonded": "C to 1 Al and 2 Ru; C to 1 Ru (×2)", "bonds_to_the_slab_Å": {"C1–Ru(s)": [1.88, 2.04], "C1–Al(s)": [2.53], "C2–Ru(s)": [2.23], "C3–Ru(s)": [2.28]}, "own_bonds_Å": {"C1–C2": 1.42, "C2–C3": 1.43, "C3–H4": 1.09, "C3–H5": 1.09, "C2–C6": 1.51, "C6–H7": 1.1, "C6–H8": 1.1, "C6–H9": 1.1}, "bader_charge_e": -0.74, "bader_charges_e": {"C1": -0.68, "C2": -0.04, "C3": -0.16, "H4": 0.03, "H5": 0.03, "C6": 0.03, "H7": 0.02, "H8": 0.01, "H9": 0.02}, "work_function_eV": {"clean": 4.91, "with_it": 4.39}, "d_band_centre_of_the_bonded_atoms_when_clean_eV": -0.83, "largest_move_of_a_slab_atom_Å": 0.22, "wavenumbers_cm-1": "59 88 152 192 214 308 388 463 483 519 740 872 905 963 1003 1057 1267 1331 1355 1414 1430 1435 2923 2986 2995 3004 3073", "poses_and_their_eV_above_it_on_the_structures_mesh": [["C to 1 Al and 2 Ru; C to 1 Ru (×2)", 0.0], ["C to 1 Al and 2 Ru", 0.27], ["C to 1 Al and 2 Ru; C to 1 Al and 1 Ru (×2)", 0.58]], "structure_Å": "C1 0.00 0.00 1.34; C2 -0.75 -0.73 2.30; C3 -0.51 -2.15 2.30; H4 0.52 -2.51 2.36; H5 -1.23 -2.77 2.84; C6 -1.79 -0.10 3.18; H7 -2.66 -0.77 3.30; H8 -2.15 0.86 2.78; H9 -1.36 0.08 4.18; Al(s) -1.79 1.12 -0.05; Ru(s) 0.85 1.11 0.08; Ru(s) -0.92 -1.41 0.18"}, "run_times": ["a search for a fragment's poses with the learned potential PET-MAD (73 atoms): 348 s on 16 vCPUs (Intel Xeon).", "relaxations with a learned potential, and not DFT (73 atoms): 22 s on one shared H100.", "rev-vdW-DF2 relaxation of a slab, 6 runs (64 to 73 atoms): 22 to 416 s each on 16 vCPUs (AMD EPYC, Intel Xeon).", "rev-vdW-DF2 single point on a slab, with a search for lower electronic states, 3 runs (64 to 73 atoms): 15 to 615 s each on 16 vCPUs (AMD EPYC, Intel Xeon).", "r²SCAN+rVV10 single point on a slab, with a search for lower electronic states, 2 runs (64 to 73 atoms): 202 to 394 s each on 16 vCPUs (Intel Xeon).", "optB88-vdW single point on a slab, with a search for lower electronic states, 2 runs (64 to 73 atoms): 29 to 33 s each on 16 vCPUs (AMD EPYC).", "RPBE single point on a slab, with a search for lower electronic states, 2 runs (64 to 73 atoms): 24 to 26 s each on 16 vCPUs (AMD EPYC).", "rev-vdW-DF2 force constants of an adsorbate by finite differences in the DFT code, 2 runs (73 atoms): 281 to 662 s each on 16 vCPUs (AMD EPYC)."]}